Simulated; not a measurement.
{"formula": "RbGeBr2F", "space_group": "P2_1/m", "property": "electric field gradients and quadrupole couplings", "method": {"name": "r²SCAN+rVV10", "program": "dft", "known_error": "In our tests on 74 crystals, 83 quadrupole couplings of various elements lay typically 10% from the measured ones, and within 25% four times in five, though small ones can be far off."}, "notes": ["The gradients are for atoms at rest. Vzz is the tensor's principal value of largest size. A coupling is the size of eQVzz/h, for the isotope's tabulated quadrupole moment Q (Stone, IAEA, INDC(NDS)-0833, 2021).", "The remaining notes are on the crystal's structure and ground state.", "The gap of a halide in r²SCAN+rVV10 is typically 25 to 35% too narrow, by our tests."], "structure": {"cell": {"a": 5.444, "b": 8.041, "c": 8.003, "beta": 109.45}, "sites": [["Rb", "2e", 0.1575, 0.25, 0.3136], ["Ge", "2e", 0.5023, 0.25, 0.9335], ["Br", "4f", 0.3509, 0.0166, 0.7056], ["F", "2e", 0.1998, 0.25, 0.9793]], "relaxed_in": "r²SCAN+rVV10", "starting_structure": "a calculated one, made by putting other elements into a structure from the Materials Project or the Crystallography Open Database and relaxing it with the learned potential PET-OMat"}, "values": {"sites": {"Rb": {"Vzz_1e21_V_per_m2": -2.62, "asymmetry": 0.12, "isotope": "87Rb", "quadrupole_coupling_size_MHz": 8.45, "highest_NQR_line_MHz": 4.23}, "Ge": {"Vzz_1e21_V_per_m2": -14.6, "asymmetry": 0.05, "isotope": "73Ge", "quadrupole_coupling_size_MHz": 69.3, "highest_NQR_line_MHz": 11.5}, "Br": {"Vzz_1e21_V_per_m2": 23.9, "asymmetry": 0.21, "Vzz_axis": "towards a neighbouring Ge", "isotope": "79Br", "quadrupole_coupling_size_MHz": 178, "highest_NQR_line_MHz": 89.7}, "F": {"Vzz_1e21_V_per_m2": 11.5, "asymmetry": 0.02}}}, "ground_state": {"method": "r²SCAN+rVV10", "program": "dft", "energy_above_hull_meV_per_atom": 80, "magnetic_order": "none"}, "notes_on_the_results": {"notes": ["By Löwdin's projections, Br's p orbital along the axis of Vzz holds 1.64 electrons, and the two across it 1.91 each on average. These counts move charge from anions to cations, so they compare only between sites with like neighbours, and to about 0.03 electron. In our tests such counts followed large changes of a gradient, but not always those of about 10%."]}, "run_times": {"this_property": ["r²SCAN+rVV10 single point with electric field gradients (10 atoms, 120 k-points): 9 s on 16 vCPUs (Intel Xeon).", "r²SCAN+rVV10 single point (10 atoms, 120 k-points): 21 s on 16 vCPUs (Intel Xeon).", "Together these used 8.0 vCPU-minutes."]}}